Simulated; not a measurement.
{"property": "migration barrier of a dopant or an impurity", "host": "InP", "host_structure": "zinc-blende", "guest": "Ar", "defect": "interstitial Ar", "charge": 0, "unpaired_electrons": 0, "choice_of_charge": "Only this charge was tried. It needn't be the stable one at a given Fermi level.", "definition": "The highest point of the lowest path that was found on which the guest can travel without end in at least one direction, counted from the defect's lowest form (a form is a relaxed local minimum), at a fixed charge and spin. As for diffusion in equilibrium, the path needn't pass through that form, though a guest that starts there has to get out of it first. The guest may take a host atom's site while that atom stays beside it (within 3.3 Å for the lowest form, unless the path has a lower one, and about 4.7 Å on the way, or 0.3 Å more in the larger cell). It leaves out the energy to form the defect, and any trapping at others.", "method": "Plane-wave PAW DFT in our DFT code, on the host's r²SCAN lattice, with the supercell fixed and all atoms free. Forms were relaxed from many starts and joined by climbing-image elastic bands, in r²SCAN at 420 eV, in 64 sites with 2×2×2 k-points. The search then went on from its low forms and hops in 216 sites with one mean-value k-point. In all it took 65 relaxations and 45 bands in r²SCAN. r²SCAN's barrier is from single points on the deciding structures, at 520 eV with 2×2×2 k-points. HSE06's adds to each of those the change from r²SCAN to HSE06 in the 64-site cell, where both relaxed the forms and the bands. HSE06 had no search of its own. The barrier has no spin polarisation. Single points at 420 eV, with the searches' k-points, then tested the lowest form and the highest saddle against r²SCAN's triplet and, if that lay under 2.5 eV above, against a start with opposite spins. Warnings about magnetism can come from those. There is no zero-point, thermal, spin–orbit or added dispersion term.", "known_errors": "Against measured barriers of interstitials, r²SCAN missed 13 in covalent semiconductors, mostly silicon, by 0.11 eV on average (at worst 0.75 too low); 5 of H, Li and He in TiO₂, SnO₂ and In₂O₃ by 0.42 eV on average (at worst 1.15 too low); and 10 loosely measured ones, most in nitrides, by 0.43 eV on average (at worst 1.15 too low). HSE06 did about as well. None was of a halogen or in HfO₂, ZrO₂ or Al₂O₃, and a measured barrier can include trapping or be along a harder direction. The search can miss a lower form or path. A second one, with other random starts and twice the effort, moved 3 of 97 barriers by over 0.1 eV. VASP, on the same structures, came within 0.02 eV of 18 r²SCAN barriers of closed-shell defects in hosts with a gap, on average, and 0.11 at worst.", "migration_barrier_eV": {"r2SCAN": 1.03, "HSE06": 1.03}, "r2SCAN_barrier_is_for_travel": "in all three dimensions", "directions": {"about": "These are r²SCAN's as relaxed, and those by extent count from form A. Directions and planes are in the conventional cell, and stand for their equivalents, which together may span more dimensions than one path does. All but the lowest had a lighter search, and so are upper bounds.", "r2SCAN_barriers_by_extent_of_travel_eV": {"in all three dimensions": 1.02}}, "path": {"about": "Structures and energies here are r²SCAN's as relaxed, before the final single points, and energies count from form A. A letter stands for all of a form's copies by symmetry, and a hop may be taken either way. Up to five of the lowest forms are listed, with those on the path. Other atoms than those named may lie well off their sites.", "forms": {"A": {"r2SCAN_energy_eV": 0.0, "is": "Ar between the sites. Nearest to the guest are 4 In at 2.76 to 2.77 Å and 6 P at 3.02 to 3.03 Å."}, "B": {"r2SCAN_energy_eV": 0.36, "is": "Ar between the sites. Nearest to the guest are 4 P at 2.76 Å and 6 In at 3.03 to 3.04 Å."}, "C": {"r2SCAN_energy_eV": 0.92, "is": "Ar between the sites, with a displaced P atom 3.0 Å from it. Nearest to the guest are 1 In at 2.63 Å, 1 In at 2.94 Å, 1 P at 2.99 Å and 2 P at 3.25 to 3.27 Å."}}, "hops": [{"hop": 1, "between": ["A", "C"], "largest_moves": "P by 1.5 Å, Ar by 1.5 Å and In by 1.1 Å", "r2SCAN_energies_along_it_eV": [0.0, 0.24, 0.78, 1.02, 0.95, 0.92], "is_the_highest": true}, {"hop": 2, "between": ["C", "C"], "largest_moves": "Ar by 1.7 Å", "r2SCAN_energies_along_it_eV": [0.92, 0.94, 0.94, 0.94, 0.92]}], "a_sequence_of_hops_that_repeats": [1, 2, 1], "at_the_highest_saddle": "Nearest to the guest are 2 In at 2.70 to 2.83 Å, 5 P at 3.03 to 3.21 Å and 2 In at 3.06 Å."}, "r2SCAN_as_relaxed_by_sites_in_the_supercell_eV": {"64": 1.1, "216": 1.02, "64, for the larger cell's form and saddle": 1.1}, "structures": {"about": "The cells are the host's r²SCAN ones. The atoms are those within 4.5 Å of the guest, in Å from it, as r²SCAN relaxed them. The saddle needn't lie beside the lowest form.", "space_group": "F-43m (216)", "conventional_cell_ang": [[5.907, 0.0, 0.0], [0.0, 5.907, 0.0], [0.0, 0.0, 5.907]], "supercell_ang": [[0.0, -17.722, 0.0], [-17.722, 0.0, 0.0], [0.0, 0.0, -17.722]], "lowest_form": ["Ar 0.00 0.00 0.00", "In 1.60 -1.59 1.60", "In -1.60 1.59 1.59", "In 1.59 1.60 -1.60", "In -1.60 -1.60 -1.60", "P 0.00 -3.02 0.00", "P 0.00 3.03 0.00", "P 0.00 0.00 3.03", "P 3.03 0.00 0.00", "P -3.03 0.00 0.00", "P 0.00 0.00 -3.03"], "highest_saddle": ["Ar 0.00 0.00 0.00", "In 0.34 1.90 -1.90", "In 0.92 -1.89 1.89", "P 2.85 -0.73 0.73", "In -2.19 -1.66 -1.35", "In -2.19 1.35 1.66", "P -0.81 3.00 0.11", "P -0.81 -0.11 -3.00", "P -0.67 -3.13 0.19", "P -0.67 -0.19 3.13", "P -3.63 -0.14 0.14", "In 3.78 1.33 1.68", "In 3.78 -1.68 -1.33"]}, "warnings_in_any_run_including_those_set_aside": {"cutoff_below_recommended": "The cutoff of 420 eV is below the recommended 510 eV.", "neb_end_point": "The last end point is at least 1.014 eV higher than another geometry on the same side of the energy maximum, so the barrier from this end point is underestimated.", "lost_moment": "An atom or the cell lost its initial magnetic moment."}, "run_times": ["a first look at one charge, with several r²SCAN relaxations side by side, in our DFT code (65 atoms): 388 s on 16 vCPUs (AMD EPYC).", "a stretch of the search, which is many r²SCAN relaxations and elastic bands, in our DFT code, 2 runs (65 atoms): 3,623 to 6,268 s each on 16 vCPUs (AMD EPYC).", "r²SCAN single point, in our DFT code, 2 runs (65 atoms): 49 to 62 s each on 16 vCPUs (AMD EPYC).", "a stretch of the search, which is many r²SCAN relaxations and elastic bands, in our DFT code (217 atoms): 3,518 s on 32 vCPUs (AMD EPYC).", "r²SCAN single point, at the higher cutoff and on the finer mesh, in our DFT code, 4 runs (217 atoms): 379 to 451 s each on 16 vCPUs (AMD EPYC).", "relaxations in r²SCAN and then in HSE06, in our DFT code (65 atoms): 307 s on 16 vCPUs (AMD EPYC).", "elastic bands in r²SCAN and then in HSE06, with their ends' relaxations, in our DFT code, 3 runs (65 atoms): 1,046 to 1,222 s each on 16 vCPUs (AMD EPYC).", "HSE06 single point, in our DFT code (65 atoms): 269 s on 16 vCPUs (AMD EPYC).", "r²SCAN single points that test a closed shell against spin-polarised states, in our DFT code (217 atoms): 435 s on 32 vCPUs (AMD EPYC).", "r²SCAN and HSE06 single points that test a closed shell against spin-polarised states, in our DFT code, 2 runs (65 atoms): 1,513 to 1,600 s each on 16 vCPUs (AMD EPYC)."]}